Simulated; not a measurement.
{"material": "amorphous Si₆₇Zr₁₈Al₁₅ oxide", "family": "silicate glasses and oxynitrides", "design": {"base": "Si", "second": "Al", "second_percent": 15, "third": "Zr", "third_percent": 18, "fourth": null, "fourth_percent": 0, "nitrogen": 0}, "nominal_atomic_percent": {"Al": 5.13, "O": 65.81, "Si": 22.91, "Zr": 6.15}, "method": "One cell of this glass, which learned potentials quenched from the melt and DFT then relaxed. One cell's values scatter about the glass's. Springs kept the hot anions from pairing. So fast a quench leaves more disorder than a real glass has, and the composition may really crystallise or unmix. VASP then calculated the cells in r²SCAN+rVV10 at one k-point, without spin. A cell counts as relaxed if no force is over 0.15 eV/Å. A learned potential proposes how the ions follow a strain or a field, and directions in which it slides are pinned. That can leave one cell's modulus a fifth too high. The moduli are Voigt's averages, an upper bound. Neighbours are counted within 1.32 times the cation's usual distance to its three nearest anions, and their means are over the cations. The mean bond length averages each kind of bond's median. The formation energy is from the elements' crystals and molecules, whose runs had their own cutoff and k-meshes, with no correction. The electrons' responses are plain r²SCAN's. The spectrum is of independent electrons on a finer mesh, with the empty bands raised by HSE06's shift. Tauc's line is fitted where α is 30,000 to 200,000 per cm, and no gap is given where it ends well below the cells' lowest transitions. The index is at 633 nm, from ε∞ in a finite field, with that spectrum's dispersion.", "check_against_measurements": {"summary": "Against measurements on dense films and bulk glasses of oxides and oxynitrides, this method's mean error, and its root-mean-square error in a change, were: density 1% low and 5% (45 cases); Young's modulus 18% low and 21% (29 cases); index 1% high and 3% (34 cases); dielectric constant κ 3% low and 37% (76 cases); Tauc gap 13% low and 23% (31 cases, and 1 with no value). Over amorphous materials of all sorts, they were 1% high and 2% for 50 bond lengths, and 1% high and 13% for 53 coordination numbers. No formation energy or thermal conductivity was compared.", "properties": {"density": {"bar": "met", "least_change_taken_as_resolved": "12%"}, "Young's modulus": {"bar": "missed, with an error in a change of 21% (23% among films), against a bar of 11% and 64% for predicting no change", "least_change_taken_as_resolved": "26%"}, "refractive index": {"bar": "missed, with an error in a change of 4.1% among films, against a bar of 3.5% and 19% for predicting no change", "least_change_taken_as_resolved": "7%"}, "dielectric constant κ": {"bar": "missed, with an error in a change of 37% (45% among films), against a bar of 15% and 90% for predicting no change", "least_change_taken_as_resolved": "57%"}, "Tauc gap": {"bar": "missed, with an error in a change of 23%, against a bar of 9% and 39% for predicting no change", "least_change_taken_as_resolved": "26%"}, "mean bond length": {"bar": "missed, with an error in a change of 2.7% among films, against a bar of 2% and 22% for predicting no change", "least_change_taken_as_resolved": "4%"}, "mean coordination number": {"bar": "missed, with an error in a change of 13% (15% among films), against a bar of 10% and 69% for predicting no change", "least_change_taken_as_resolved": "17%"}}}, "atoms_in_the_cell": {"Al": 4, "O": 66, "Si": 23, "Zr": 7}, "density_g_per_cm3": 2.789, "mean_coordination": 4.235, "mean_bond_length_angstrom": 1.735, "formation_energy_ev_per_atom": -3.084, "static_dielectric_constant": 5.622, "refractive_index": 1.595, "tauc_gap_ev": 6.099, "electronic_dielectric_constant": 2.501, "hse06_gap_between_levels_at_gamma_ev": 5.546, "failures": ["It gave no elastic constants. They came out unstable, which this method's noise can cause."], "structure_from_the_learned_potential": {"cubic_cell_side_angstrom": 11.399, "positions_angstrom": {"Al": [[2.457, 2.153, 6.78], [0.074, 5.906, 10.785], [10.204, 7.994, 7.946], [11.031, 2.658, 11.082]], "O": [[8.649, 9.472, 3.213], [0.159, 5.688, 3.357], [1.92, 1.384, 5.286], [9.773, 6.18, 10.715], [2.412, 3.051, 9.656], [1.945, 4.941, 5.196], [6.842, 8.451, 1.601], [1.146, 2.707, 0.546], [7.187, 6.705, 9.624], [4.742, 6.927, 0.999], [9.225, 3.011, 4.345], [9.774, 2.732, 0.983], [2.411, 10.454, 4.014], [1.328, 8.061, 2.753], [0.965, 10.252, 6.981], [0.954, 2.499, 7.712], [0.153, 9.772, 0.277], [6.193, 5.118, 7.771], [10.245, 0.208, 7.636], [3.605, 1.913, 0.347], [3.989, 6.613, 5.358], [9.47, 9.123, 6.865], [6.285, 3.386, 5.711], [1.48, 4.977, 7.92], [2.748, 0.61, 7.544], [9.353, 8.58, 0.748], [2.3, 11.019, 1.099], [10.388, 8.732, 9.562], [2.638, 8.706, 0.253], [1.766, 10.703, 9.858], [10.702, 4.692, 5.615], [7.912, 11.09, 7.91], [7.755, 4.508, 2.193], [8.773, 11.136, 5.318], [8.004, 1.998, 10.459], [2.598, 1.798, 2.736], [0.581, 3.154, 3.83], [8.821, 0.64, 2.812], [2.74, 5.956, 2.965], [9.184, 10.705, 10.759], [6.241, 6.448, 3.177], [8.484, 3.943, 6.781], [5.48, 7.517, 7.51], [3.107, 4.598, 0.197], [2.927, 7.161, 7.695], [4.904, 1.642, 4.375], [9.297, 6.522, 8.135], [8.408, 4.384, 9.498], [4.566, 8.545, 2.984], [0.972, 6.168, 0.893], [6.738, 2.723, 8.321], [4.299, 4.241, 4.17], [3.848, 9.129, 6.223], [10.889, 1.405, 9.854], [0.355, 7.396, 7.443], [6.372, 1.88, 2.165], [3.846, 3.05, 6.444], [6.605, 11.112, 3.76], [8.755, 6.924, 2.598], [0.214, 0.778, 3.262], [1.422, 6.629, 9.821], [0.053, 4.133, 10.0], [8.25, 5.419, 4.646], [4.588, 6.3, 9.65], [6.361, 3.726, 11.013], [4.491, 0.121, 2.212]], "Si": [[6.904, 3.835, 7.121], [4.806, 3.067, 5.166], [1.413, 1.689, 3.801], [4.088, 7.608, 6.667], [7.257, 3.285, 9.746], [1.172, 3.699, 8.818], [8.225, 10.903, 3.811], [0.499, 4.656, 4.552], [5.635, 0.845, 3.161], [9.145, 4.275, 5.352], [1.251, 6.486, 2.456], [2.583, 3.119, 11.291], [8.414, 8.394, 2.021], [10.115, 9.39, 10.988], [9.08, 10.652, 6.848], [3.3, 5.488, 4.427], [1.504, 6.604, 8.151], [5.881, 6.445, 8.676], [3.227, 0.913, 1.545], [5.598, 7.584, 2.19], [8.693, 6.008, 9.506], [1.695, 9.986, 11.274], [7.738, 5.808, 3.166]], "Zr": [[7.525, 2.965, 1.055], [2.836, 9.316, 2.528], [8.985, 0.577, 9.349], [2.567, 10.595, 5.997], [0.838, 0.276, 8.385], [3.336, 6.518, 11.125], [10.138, 2.051, 2.908]]}}, "structure_relaxed_by_dft": {"cubic_cell_side_angstrom": 11.339, "positions_angstrom": {"Al": [[2.433, 2.164, 6.758], [0.095, 5.893, 10.72], [10.141, 7.944, 7.837], [10.954, 2.66, 11.011]], "O": [[8.682, 9.509, 3.1], [0.155, 5.653, 3.35], [1.903, 1.385, 5.273], [9.74, 6.166, 10.651], [2.401, 3.003, 9.578], [1.965, 4.904, 5.179], [6.791, 8.43, 1.635], [1.137, 2.658, 0.525], [7.152, 6.669, 9.581], [4.72, 6.887, 1.021], [9.196, 3.0, 4.362], [9.727, 2.786, 0.968], [2.372, 10.453, 3.981], [1.323, 8.022, 2.761], [0.982, 10.185, 6.939], [0.915, 2.505, 7.65], [0.119, 9.68, 0.262], [6.15, 5.052, 7.75], [10.19, 0.226, 7.55], [3.599, 1.862, 0.316], [4.023, 6.548, 5.317], [9.423, 9.08, 6.748], [6.273, 3.293, 5.705], [1.536, 4.963, 7.876], [2.73, 0.623, 7.523], [9.238, 8.505, 0.655], [2.232, 10.965, 1.091], [10.331, 8.693, 9.439], [2.622, 8.65, 0.274], [1.752, 10.626, 9.799], [10.674, 4.674, 5.641], [7.856, 11.044, 7.786], [7.772, 4.459, 2.254], [8.786, 11.142, 5.208], [7.938, 1.965, 10.484], [2.585, 1.793, 2.714], [0.59, 3.139, 3.816], [8.687, 0.764, 2.704], [2.742, 5.901, 2.942], [9.126, 10.662, 10.632], [6.217, 6.399, 3.194], [8.459, 3.874, 6.804], [5.494, 7.476, 7.452], [3.095, 4.554, 0.188], [2.929, 7.173, 7.619], [4.806, 1.53, 4.456], [9.235, 6.469, 8.062], [8.357, 4.347, 9.495], [4.529, 8.483, 3.038], [0.998, 6.141, 0.881], [6.709, 2.662, 8.337], [4.302, 4.158, 4.136], [3.885, 9.094, 6.126], [10.799, 1.42, 9.772], [0.35, 7.333, 7.349], [6.192, 1.925, 2.24], [3.826, 3.063, 6.458], [6.569, 11.032, 3.732], [8.719, 6.917, 2.617], [0.178, 0.773, 3.23], [1.422, 6.635, 9.753], [0.07, 4.136, 9.944], [8.222, 5.41, 4.69], [4.552, 6.272, 9.59], [6.301, 3.707, 11.031], [4.427, 0.058, 2.217]], "Si": [[6.873, 3.764, 7.12], [4.78, 3.002, 5.174], [1.398, 1.656, 3.781], [4.111, 7.576, 6.597], [7.203, 3.258, 9.768], [1.169, 3.692, 8.757], [8.198, 10.912, 3.716], [0.51, 4.632, 4.553], [5.541, 0.804, 3.193], [9.117, 4.251, 5.383], [1.253, 6.448, 2.453], [2.577, 3.075, 11.214], [8.377, 8.368, 1.987], [10.033, 9.331, 10.87], [9.044, 10.616, 6.737], [3.321, 5.425, 4.396], [1.519, 6.59, 8.083], [5.853, 6.403, 8.629], [3.192, 0.89, 1.528], [5.563, 7.542, 2.225], [8.653, 5.972, 9.455], [1.663, 9.913, 11.216], [7.725, 5.781, 3.196]], "Zr": [[7.452, 2.906, 1.135], [2.826, 9.28, 2.527], [8.887, 0.614, 9.242], [2.585, 10.564, 5.964], [0.822, 0.274, 8.34], [3.316, 6.484, 11.085], [10.097, 2.11, 2.874]]}}, "run_times": ["melt and quench on the learned potential PET-MAD-S 1.6 (with VASP's single points, to correct its pressure), 6 runs (97 to 102 atoms): 4,701 to 4,982 s each on 4 vCPUs (AMD EPYC).", "r²SCAN+rVV10 relaxation in VASP, 6 runs (97 to 102 atoms): 253 to 795 s each on 16 vCPUs (AMD EPYC, Intel Xeon).", "r²SCAN response to a field in VASP, 4 runs (97 to 102 atoms): 1,482 to 2,244 s each on 16 vCPUs (AMD EPYC, Intel Xeon).", "r²SCAN response to a field in VASP (again, by damped steps, as the Born charges had missed their sum rule), 2 runs (100 to 102 atoms): 2,080 to 2,965 s each on 16 vCPUs (AMD EPYC).", "r²SCAN+rVV10 force constants in VASP, 4 runs (97 to 102 atoms): 522 to 708 s each on 16 vCPUs (AMD EPYC, Intel Xeon).", "r²SCAN+rVV10 elastic constants in VASP, 5 runs (97 to 102 atoms): 765 to 1,140 s each on 16 vCPUs (AMD EPYC).", "HSE06 levels in VASP, 4 runs (97 to 102 atoms): 124 to 203 s each on 16 vCPUs (AMD EPYC, Intel Xeon).", "r²SCAN optical spectrum in VASP, 4 runs (97 to 102 atoms): 416 to 919 s each on 16 vCPUs (AMD EPYC).", "r²SCAN+rVV10 elastic constants in VASP, with no result: 1,124 s on 16 vCPUs (AMD EPYC)."]}